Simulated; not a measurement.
{"formula": "Ca3Pd4Zn4", "space_group": "Immm", "property": "optical response and colour of a metal", "method": {"name": "r²SCAN", "program": "dft", "known_error": "In our tests on 21 metals, its reflectance near 633 nm missed the measured one by 4 percentage points in the median, but by 19 to 28 in copper, TiN and AuAl₂, and in an earlier test by 38 in VN."}, "notes": ["The spectrum is that of independent particles, without local fields or spin–orbit coupling. The free electrons' damping isn't calculated, but taken as 0.1 eV. The transitions between bands are smeared by 0.1 eV, and their lifetimes, which would smooth peaks and dips, are left out.", "A reflectance is a flat surface's at normal incidence, and the colour is that of its mirror reflection in daylight. They and ε are means over polarisations. The film is free-standing and has that mean ε, and the sunlight is AM1.5G. The sphere is far smaller than the wavelength, and a value for a range is a mean over photon energy.", "The lowest plasmon is taken as the first energy at which ε₁ rises through zero with an ε₂ under 2, or under 5 if that zero is sharp. The strongest peak of energy loss can lie far higher."], "structure": {"cell": {"a": 3.95, "b": 4.222, "c": 26.457}, "sites": [["Ca", "2a", 0, 0, 0], ["Ca", "4j", 0.5, 0, 0.3534], ["Pd", "4i", 0, 0, 0.4496], ["Pd", "4j", 0.5, 0, 0.1921], ["Zn", "4i", 0, 0, 0.2519], ["Zn", "4j", 0.5, 0, 0.098]], "relaxed_in": "r²SCAN", "starting_structure": "a calculated one from the Alexandria database"}, "values": {"unscreened_plasma_energy_of_free_electrons_eV": 4.62, "least_unscreened_plasma_energy_over_polarisations_eV": 3.98, "polarisation_of_plasmon_and_onset": "along b", "lowest_plasmon_eV": 7.18, "interband_onset_eV": null, "reflectance_percent": {"450 nm": 55, "550 nm": 66, "633 nm": 69, "650 nm": 69}, "permittivity_at_633_nm": {"ε1": -10, "ε2": 12}, "interband_ε2": {"0.5 eV": 86, "0.75 eV": 44, "1 eV": 35, "1.25 eV": 25, "1.5 eV": 18, "2 eV": 12, "3 eV": 6.2, "5 eV": 4.1}, "plasmonic_quality_−ε1/ε2_at_633_nm": 0.83, "colour_CIELAB": {"L*": 85, "a*": -1, "b*": 10, "C*": 10}, "sunlight_absorbed_by_an_opaque_piece_percent": 31, "daylight_through_a_10_nm_film_percent": 38, "width_of_hyperbolic_range_eV": 0.0, "absorption_of_a_small_sphere_in_water_um2_per_um3": {"400 to 700 nm": 30, "700 to 1350 nm": 4.8}, "mean_interband_ε2_from_800_to_2500_nm": 37}, "ground_state": {"method": "r²SCAN", "program": "dft", "energy_above_hull_meV_per_atom": 74, "magnetic_order": "none"}, "notes_on_the_results": {"notes": ["The free electrons' plasma energy is 4.62 eV (4.0 along a, 5.1 along b and 4.7 along c). The plasmon is given for light polarised along b, where the crystal conducts best. With the transitions between bands, the lowest plasmon lies at 7.18 eV, where that polarisation's ε₁ rises through zero and ε₂, with the free electrons' part, is 1.9. By axis, the lowest plasmons are: none under 8 eV (a zero at 6.24 eV is too damped) along a, 7.18 eV along b and 7.10 eV along c.", "For light polarised along b, the ε₂ of the transitions between bands is already over 1 at 0.3 eV, the lowest energy that is looked at, so no onset is given. A clear window, in which it stays under 1 just above the plasmon, is looked for only where the plasmon lies under 5 eV.", "At 633 nm, by axis, ε is −5.1 + 18i along a, −10 + 10i along b and −15 + 8.2i along c. Depending on the polarisation, it reflects 58% along a, 68% along b and 80% along c, a contrast of 22 points.", "The absorption of a small sphere of it in water has no strong, clear peak between 0.5 and 5 eV, but rises to 103 μm² per μm³ by 5 eV. The sphere's plasmon needs ε₁ near −3.5 and a small ε₂.", "From 6.24 eV to 6.62 eV, ε₁ is negative for one polarisation and positive for another, and that is the widest of several such stretches. But to count as hyperbolic it has to be larger in size than ε₂ in both, and no such range is 0.05 eV wide. Within that stretch it comes nearest at 6.44 eV, where ε is 0.43 + 2.9i along a, −0.59 + 1.8i along b and −0.63 + 1.7i along c."]}, "run_times": {"this_property": ["r²SCAN single point with independent-particle optics (11 atoms, 288 k-points, 177 bands, k·p interpolation between the k-points): 3.0 min on 4 vCPUs (AMD EPYC)."]}}